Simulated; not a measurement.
{"formula": "Nb3Mo3AlSn", "space_group": "R3", "property": "Bader charges", "method": {"name": "r²SCAN, with Bader's analysis of the density", "program": "our DFT code", "known_error": "In our tests on over 100 crystals, our DFT code's and VASP's mean charges of an element differed by 0.01 e in the median, and by about 0.3 e at most, in perchlorates, where our DFT code's match a calculation with all the electrons."}, "notes": ["A Bader charge is not an oxidation state: in a salt it's usually smaller, and in an alloy it also counts how the atoms share the space.", "Our own script averages the atoms' charges, and gives any maximum of the density on a bond between two like atoms of a non-metal or metalloid to those atoms.", "Electrons between the atoms, as in an electride, count as an atom's unless the density has a maximum there.", "The values leave out spin–orbit coupling."], "values": {"mean_charges_e": {"Nb": 0.53, "Mo": -0.44, "Al": 0.46, "Sn": -0.71}, "mean_basin_volumes_Å3": {"Nb": 15.8, "Mo": 18.6, "Al": 12.1, "Sn": 19.7}}, "structure": {"cell": {"a": 7.261, "c": 8.877}, "sites": [["Nb", "9b", 0.0037, 0.7502, 0], ["Mo", "9b", 0.0845, 0.4145, 0.1617], ["Al", "3a", 0, 0, 0.2491], ["Sn", "3a", 0, 0, 0.746]], "relaxed_in": "r²SCAN", "starting_structure": "a calculated one from the Materials Project"}, "ground_state": {"method": "r²SCAN", "program": "our DFT code", "energy_above_hull_meV_per_atom": 32, "magnetic_order": "none"}, "run_times": {"this_property": ["Our DFT code, r²SCAN single point with Bader charges (8 atoms, 686 k-points): 44 s on 4 vCPUs (AMD EPYC)."]}}